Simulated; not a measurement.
{"formula": "Mg3Ni4Ga", "space_group": "I4/mmm", "property": "magnetic ground state among collinear orders", "method": {"name": "r²SCAN", "program": "dft", "known_error": "On metals of V to Ni other than oxides and halides in our tests, it told rightly whether a magnet has a net moment or is an antiferromagnet in 82 of 96, made strong magnets' net moments 14% too large on average, and gave moments to 13 of 22 that have no magnetic order. Its competing phases and elements may have used any of our builds. Put on one zero, their energies agreed within 0.13 meV per atom in nine of ten, but about one magnetic run in fifty ended in another state."}, "notes": ["The moments are spins alone, and a site's is that within a sphere whose radius is about 0.4 of its atom's shortest bond.", "Moments that are too large can reverse the polarisation's sign, as they do in iron.", "In our tests r²SCAN made most magnetic metals' net moments too large, a few by over half. A weak moment can be several times too large, and even a large one may not be real."], "caution": "Some of these results are doubtful; see the notes after them.", "structure": {"cell": {"a": 4.186, "c": 12.007}, "sites": [["Mg", "2a", 0, 0, 0], ["Mg", "4e", 0, 0, 0.2515], ["Ni", "8g", 0, 0.5, 0.1174], ["Ga", "2b", 0, 0, 0.5]], "relaxed_in": "r²SCAN", "starting_structure": "a calculated one from the Alexandria database"}, "values": {"magnetic_order": "ferromagnetic", "kind_of_order_is_decided_in_this_method": false, "net_moment_μB_per_formula_unit": 1.18, "magnetisation_T": 0.13, "site_moments_μB": {"Ni": 0.34}, "spin_polarisation_at_fermi_level_percent": -15, "list_of_orders": [{"order": "parallel spins", "energy_meV_per_magnetic_atom": 0}, {"order": "no moments", "energy_meV_per_magnetic_atom": 4.0}, {"order": "spins opposed in all of the Ni–Ni pairs at 3.22 Å", "energy_meV_per_magnetic_atom": 4.1}]}, "ground_state": {"method": "r²SCAN", "program": "dft", "energy_above_hull_meV_per_atom": 80}, "notes_on_the_results": {"notes": ["By their coarse meshes of k-points, the list's energies can be several meV off.", "The polarisation is averaged over about 0.1 eV, and is negative since it favours the minority spin.", "The magnetic order is undecided, since the lowest states are too close to rank with confidence. One of them has opposed spins and no net moment, and the values are for another. DFT often gives a metal weak moments that the real one lacks, so this one's may not be real.", "This is the lowest state found from 14 collinear starts. The list's distances and energies, per Ni, are from rougher runs with fewer k-points, on the structure relaxed from parallel spins. With the two compared states relaxed and with the full k-points, the best other state (spins opposed in all of the pairs at 3.22 Å) lies 0.1 meV per Ni higher."]}}